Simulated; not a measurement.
{"material": "amorphous La₆₉Si₁₄Ta₁₂Al₅ oxide", "family": "amorphous high-κ oxides", "design": {"base": "La", "second": "Al", "second_percent": 5, "third": "Si", "third_percent": 14, "fourth": "Ta", "fourth_percent": 12, "nitrogen": 0}, "nominal_atomic_percent": {"Al": 1.86, "La": 25.65, "O": 62.83, "Si": 5.2, "Ta": 4.46}, "method": "One cell of this glass, which learned potentials quenched from the melt and DFT then relaxed. One cell's values scatter about the glass's. Springs kept the hot anions from pairing. So fast a quench leaves more disorder than a real glass has, and the composition may really crystallise or unmix. VASP then calculated the cells in r²SCAN+rVV10 at one k-point, without spin. A cell counts as relaxed if no force is over 0.15 eV/Å. A learned potential proposes how the ions follow a strain or a field, and directions in which it slides are pinned. That can leave one cell's modulus a fifth too high. The moduli are Voigt's averages, an upper bound. Neighbours are counted within 1.32 times the cation's usual distance to its three nearest anions, and their means are over the cations. The mean bond length averages each kind of bond's median. The formation energy is from the elements' crystals and molecules, whose runs had their own cutoff and k-meshes, with no correction. The electrons' responses are plain r²SCAN's. The spectrum is of independent electrons on a finer mesh, with the empty bands raised by HSE06's shift. Tauc's line is fitted where α is 30,000 to 200,000 per cm, and no gap is given where it ends well below the cells' lowest transitions. The index is at 633 nm, from ε∞ in a finite field, with that spectrum's dispersion.", "check_against_measurements": {"summary": "Against measurements on dense films and bulk glasses of oxides and oxynitrides, this method's mean error, and its root-mean-square error in a change, were: density 1% low and 5% (45 cases); Young's modulus 18% low and 21% (29 cases); index 1% high and 3% (34 cases); dielectric constant κ 3% low and 37% (76 cases); Tauc gap 13% low and 23% (31 cases, and 1 with no value). Over amorphous materials of all sorts, they were 1% high and 2% for 50 bond lengths, and 1% high and 13% for 53 coordination numbers. No formation energy or thermal conductivity was compared.", "properties": {"density": {"bar": "met", "least_change_taken_as_resolved": "12%"}, "Young's modulus": {"bar": "missed, with an error in a change of 21% (23% among films), against a bar of 11% and 64% for predicting no change", "least_change_taken_as_resolved": "26%"}, "refractive index": {"bar": "missed, with an error in a change of 4.1% among films, against a bar of 3.5% and 19% for predicting no change", "least_change_taken_as_resolved": "7%"}, "dielectric constant κ": {"bar": "missed, with an error in a change of 37% (45% among films), against a bar of 15% and 90% for predicting no change", "least_change_taken_as_resolved": "57%"}, "Tauc gap": {"bar": "missed, with an error in a change of 23%, against a bar of 9% and 39% for predicting no change", "least_change_taken_as_resolved": "26%"}, "mean bond length": {"bar": "missed, with an error in a change of 2.7% among films, against a bar of 2% and 22% for predicting no change", "least_change_taken_as_resolved": "4%"}, "mean coordination number": {"bar": "missed, with an error in a change of 13% (15% among films), against a bar of 10% and 69% for predicting no change", "least_change_taken_as_resolved": "17%"}}}, "known_limit": "In the comparison with measurements, five of nine films with much La or Zr had a calculated κ of 1.6 to 1.8 times the measured one, though two of LaLuO₃ had a third too little. So a rise in κ that comes from adding either may not be real.", "atoms_in_the_cell": {"Al": 2, "La": 26, "O": 62, "Si": 5, "Ta": 4}, "density_g_per_cm3": 6.086, "youngs_modulus_gpa": 78.394, "mean_coordination": 6.432, "mean_bond_length_angstrom": 2.351, "formation_energy_ev_per_atom": -3.555, "bulk_modulus_gpa": 81.484, "shear_modulus_gpa": 29.259, "failures": [], "structure_from_the_learned_potential": {"cubic_cell_side_angstrom": 11.531, "positions_angstrom": {"Al": [[2.793, 10.896, 2.906], [7.863, 0.386, 3.746]], "La": [[3.407, 6.378, 8.871], [9.757, 4.992, 1.73], [4.126, 8.854, 6.241], [8.798, 4.555, 9.655], [6.407, 9.698, 8.949], [4.782, 0.852, 5.515], [6.26, 3.568, 3.345], [2.528, 2.746, 2.779], [11.354, 7.383, 10.565], [3.948, 9.649, 11.143], [8.524, 9.808, 0.785], [9.048, 4.588, 5.797], [0.638, 7.102, 6.444], [5.816, 0.973, 0.935], [5.547, 9.063, 2.702], [3.633, 1.426, 9.163], [3.622, 5.985, 4.116], [6.289, 6.523, 0.577], [9.081, 9.381, 5.446], [10.419, 1.742, 2.648], [1.63, 9.954, 8.478], [0.964, 11.194, 5.339], [0.159, 2.104, 7.779], [1.039, 3.75, 10.957], [0.736, 10.907, 0.496], [7.804, 1.336, 7.503]], "O": [[4.764, 1.747, 3.14], [1.968, 6.902, 2.383], [5.814, 6.307, 2.982], [11.308, 9.835, 9.927], [11.267, 8.154, 4.25], [8.14, 5.074, 3.481], [4.727, 5.079, 10.839], [2.31, 11.282, 10.337], [7.901, 7.776, 2.314], [4.03, 8.208, 4.109], [6.287, 8.892, 0.087], [1.962, 3.052, 8.962], [7.79, 0.317, 11.452], [0.026, 4.547, 6.308], [1.587, 9.631, 2.765], [9.468, 2.819, 7.273], [10.76, 9.309, 1.476], [8.706, 9.144, 9.893], [3.737, 8.702, 9.015], [3.623, 2.64, 0.034], [0.704, 2.198, 5.052], [3.261, 10.959, 4.584], [1.575, 0.615, 2.557], [1.669, 8.483, 0.323], [10.889, 5.207, 10.236], [4.069, 10.743, 1.735], [11.101, 6.749, 1.43], [10.397, 8.61, 7.435], [9.01, 6.984, 5.118], [8.331, 5.782, 11.52], [6.922, 8.668, 4.657], [6.018, 3.432, 0.927], [9.364, 0.331, 9.186], [0.508, 3.153, 1.616], [8.203, 10.295, 7.453], [2.04, 6.042, 11.231], [1.734, 9.216, 6.281], [11.09, 11.158, 7.268], [7.888, 2.455, 9.722], [3.014, 6.651, 6.489], [9.285, 2.967, 0.572], [4.511, 3.721, 5.278], [10.855, 2.303, 10.006], [5.18, 2.321, 7.479], [6.393, 6.136, 5.573], [3.888, 4.515, 1.884], [5.181, 10.746, 7.246], [7.058, 10.912, 2.503], [2.198, 0.527, 7.307], [7.044, 0.447, 5.279], [1.681, 4.532, 4.212], [5.192, 11.459, 10.316], [7.931, 5.752, 7.742], [4.039, 7.533, 0.873], [10.256, 0.402, 0.646], [6.964, 3.366, 5.987], [5.392, 4.959, 7.601], [8.032, 1.996, 3.046], [10.579, 3.904, 3.975], [1.242, 7.324, 8.675], [9.556, 11.331, 4.009], [5.846, 7.529, 7.834]], "Si": [[2.484, 7.107, 0.84], [0.41, 3.814, 4.896], [4.523, 3.944, 0.459], [5.47, 3.658, 6.588], [6.472, 6.188, 7.202]], "Ta": [[0.362, 8.176, 2.525], [7.471, 6.902, 3.979], [9.203, 1.523, 10.831], [9.83, 10.053, 8.617]]}}, "structure_relaxed_by_dft": {"cubic_cell_side_angstrom": 11.464, "positions_angstrom": {"Al": [[2.765, 11.034, 2.682], [7.85, 0.59, 3.743]], "La": [[3.527, 6.393, 9.058], [9.632, 4.854, 1.853], [4.324, 8.738, 6.318], [7.952, 4.587, 9.969], [6.264, 9.823, 9.084], [4.331, 1.073, 5.509], [6.28, 3.477, 3.456], [2.545, 2.963, 2.168], [10.848, 7.337, 10.351], [3.667, 9.55, 11.358], [8.434, 9.752, 0.865], [9.163, 4.576, 5.918], [0.777, 6.949, 6.557], [5.846, 0.955, 0.708], [5.584, 9.56, 3.095], [3.53, 1.421, 9.139], [3.673, 5.902, 4.255], [6.082, 6.677, 0.955], [9.178, 9.297, 5.443], [10.57, 1.69, 2.941], [1.652, 9.782, 8.483], [1.017, 10.826, 5.209], [0.09, 1.731, 7.656], [0.38, 3.735, 10.619], [0.455, 11.192, 0.274], [7.683, 1.274, 7.264]], "O": [[4.431, 1.988, 3.18], [2.091, 6.776, 2.244], [5.847, 5.98, 3.229], [11.2, 9.85, 9.855], [0.075, 8.529, 4.024], [8.152, 5.097, 3.692], [5.322, 4.999, 10.621], [2.225, 11.211, 10.284], [7.591, 7.938, 2.558], [4.186, 8.094, 4.134], [6.002, 9.027, 0.524], [1.726, 2.859, 8.94], [7.678, 0.076, 10.961], [0.248, 4.518, 6.272], [1.887, 9.646, 2.02], [9.534, 2.476, 6.799], [10.745, 9.303, 1.273], [8.675, 9.022, 9.918], [3.733, 8.743, 9.083], [3.996, 2.636, 11.358], [0.676, 2.047, 5.1], [3.298, 10.804, 4.342], [1.466, 0.736, 2.512], [1.405, 7.966, 0.119], [10.303, 5.245, 9.793], [4.184, 11.023, 1.687], [10.939, 6.687, 1.539], [10.352, 8.361, 7.594], [9.036, 6.999, 5.11], [8.169, 5.973, 0.335], [6.933, 8.76, 4.905], [6.331, 3.344, 0.923], [9.376, 0.385, 8.876], [0.291, 3.148, 1.465], [8.117, 10.156, 7.395], [1.978, 5.39, 11.211], [1.896, 9.049, 6.3], [11.002, 10.797, 7.051], [7.783, 2.33, 9.472], [3.116, 6.563, 6.568], [9.286, 3.147, 0.003], [4.585, 3.797, 5.398], [11.061, 1.516, 10.216], [5.168, 2.331, 7.515], [6.249, 6.37, 5.772], [4.201, 4.653, 1.62], [5.156, 10.785, 7.241], [7.165, 11.133, 2.399], [2.206, 0.433, 7.126], [6.636, 0.772, 4.991], [1.872, 4.25, 4.104], [4.984, 11.354, 10.293], [7.962, 5.787, 7.802], [3.839, 7.168, 0.152], [9.78, 0.491, 0.852], [7.035, 3.507, 6.139], [5.45, 4.972, 7.764], [8.254, 2.196, 3.124], [10.665, 3.895, 4.0], [1.261, 7.199, 8.74], [9.415, 11.317, 4.183], [5.843, 7.517, 8.138]], "Si": [[2.353, 6.689, 0.62], [0.574, 3.687, 4.899], [4.911, 3.934, 0.32], [5.524, 3.704, 6.712], [6.487, 6.249, 7.378]], "Ta": [[0.512, 8.184, 2.223], [7.35, 6.907, 4.17], [9.123, 1.406, 10.621], [9.712, 9.928, 8.544]]}}, "run_times": ["melt and quench on the learned potential PET-MAD-S 1.6 (with VASP's single points, to correct its pressure), 6 runs (99 to 102 atoms): 5,721 to 7,659 s each on 4 vCPUs (AMD EPYC, Intel Xeon).", "r²SCAN+rVV10 relaxation in VASP, 6 runs (99 to 102 atoms): 483 to 3,876 s each on 16 vCPUs (AMD EPYC, Intel Xeon).", "r²SCAN response to a field in VASP, 4 runs (99 to 102 atoms): 1,769 to 2,802 s each on 16 vCPUs (AMD EPYC, Intel Xeon).", "r²SCAN+rVV10 force constants in VASP, 4 runs (99 to 102 atoms): 692 to 1,668 s each on 16 vCPUs (AMD EPYC, Intel Xeon).", "r²SCAN+rVV10 elastic constants in VASP, 6 runs (99 to 102 atoms): 1,438 to 3,128 s each on 16 vCPUs (AMD EPYC, Intel Xeon).", "HSE06 levels in VASP, 4 runs (99 to 102 atoms): 306 to 657 s each on 16 vCPUs (AMD EPYC, Intel Xeon).", "r²SCAN optical spectrum in VASP, 4 runs (99 to 102 atoms): 1,082 to 1,422 s each on 16 vCPUs (AMD EPYC, Intel Xeon)."]}